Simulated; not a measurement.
{"formula": "FeCr2S4", "space_group": "Fd-3m", "property": "sound speeds, the Debye temperature, and rough estimates of the thermal conductivity", "method": {"name": "Christoffel's equation for sound, starting from the crystal as relaxed in optB88-vdW", "program": "VASP 6.6.1", "run_in": "optB88-vdW", "by_quantity": ["Debye temperature, longitudinal speed of sound, transverse speed of sound: optB88-vdW, from the elastic constants"], "in_general": "The elastic constants, from strained cells in the ground state's own method, give the speeds and the Debye temperature. Cahill's model gives the conductivity of a glass, and Slack's formula a rough one for the crystal, with no scattering calculated and the anharmonicity guessed from Poisson's ratio. In our test on 51 measured crystals, with r²SCAN's elastic constants, Slack's was typically off by a factor of 2.6, either way. The ground state's own program gives the stresses. Our own scripts fit the elastic constants to them, and apply the published formulas.", "caveats": ["The ground state's runs didn't search the filling of the open d or f shell, so a state of lower energy, perhaps with a gap, may have been missed."]}, "values": {"longitudinal_sound_speed_of_a_polycrystal_in_km/s": 5.93, "shear_sound_speed_of_a_polycrystal_in_km/s": 3.19, "Debye_mean_of_the_sound_speeds_in_km/s": 3.56, "highest_sound_speed_in_any_direction_in_km/s": 6.0, "lowest_sound_speed_in_any_direction_in_km/s": 3.05, "acoustic_impedance_of_a_polycrystal_in_MRayl": 23.4, "Debye_temperature_from_the_elastic_constants_in_K": 410, "least_lattice_thermal_conductivity_at_300_K_by_Cahill's_model_in_W/(m_K)": 0.9, "lattice_thermal_conductivity_at_300_K_by_Slack's_formula_in_W/(m_K)": null}, "structure": {"origin_choice": 2, "cell": {"a": 9.896}, "sites": [["Fe", "8a", 0.125, 0.125, 0.125], ["Cr", "16d", 0.5, 0.5, 0.5], ["S", "32e", 0.2577, 0.2577, 0.2577]], "relaxed_in": "optB88-vdW", "starting_structure": "a measured one from the Crystallography Open Database"}, "notes_on_the_results": {"notes": ["Sound, from the elastic constants by VASP's optB88-vdW: in a polycrystal 5.93 km/s lengthwise and 3.19 in shear, from a bulk modulus of 85.0 GPa, a shear modulus of 40.3 GPa and a density of 3.95 g/cm³. Its acoustic impedance is 23.4 MRayl.", "The three waves' speeds in km/s are 5.82, 3.30 and 3.30 along a. Over all directions they range from 3.05 to 6.00.", "Debye temperature: 410 K, from a mean speed of 3.56 km/s, which is over the single crystal's directions and weights the slowest waves most.", "Cahill's model gives 0.90 W/(m K) at 300 K for the conductivity that its lattice would have as a glass, which is roughly the least that it could have.", "In optB88-vdW it is a metal, whose electrons carry and scatter heat, so Slack's estimate is left out."]}, "run_times": {"this_calculation": ["The learned potential PET-OMat, finite-difference Hessian to precondition DFT's relaxation, 3 runs (14 atoms): 8 to 9 s each on 4 vCPUs (AMD EPYC), summing to 26 s.", "VASP, optB88-vdW relaxation in a fixed cell for the elastic constants, 3 runs (14 atoms, 9×9×9 k-mesh, spin-polarised): from 8.9 min (2 steps) to 62 min (4 steps) on 16 vCPUs, summing to 2.1 h.", "Together these used 34 vCPU-hours."]}}